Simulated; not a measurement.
{"formula": "K2FeIrO6", "space_group": "Fm-3m", "property": "optical response and colour of a metal", "method": {"name": "r²SCAN+U (U = 2.5 eV on Fe)", "program": "dft", "known_error": "In our tests on 21 metals, its reflectance near 633 nm missed the measured one by 4 percentage points in the median, but by 19 to 28 in copper, TiN and AuAl₂, and in an earlier test by 38 in VN."}, "notes": ["The spectrum is that of independent particles, without local fields or spin–orbit coupling. The free electrons' damping isn't calculated, but taken as 0.1 eV. The transitions between bands are smeared by 0.1 eV, and their lifetimes, which would smooth peaks and dips, are left out.", "A reflectance is a flat surface's at normal incidence, and the colour is that of its mirror reflection in daylight. They and ε are means over polarisations. The film is free-standing and has that mean ε, and the sunlight is AM1.5G. The sphere is far smaller than the wavelength, and a value for a range is a mean over photon energy. The dip is the lowest clear local minimum from 390 to 750 nm, and its place is only rough.", "These are the figures of the magnetic order that is given, and can change much with that order. The plasma energy and colour can be far off if the moments are false. Its magnetic order, with its orbitals, has less symmetry than the structure, and so adds to any difference between polarisations. Domains, or warmth, would average that part out.", "The lowest plasmon is taken as the first energy at which ε₁ rises through zero with an ε₂ under 2, or under 5 if that zero is sharp. The strongest peak of energy loss can lie far higher.", "The remaining notes are on the crystal's structure and ground state.", "The magnetic orders were compared without spin–orbit coupling, which is strong on Ir, and can change which is lowest.", "r²SCAN+U can choose the wrong magnetic order, or give one to a crystal that really has none."], "caution": "The crystal's structure or ground state is in some doubt; see the notes after the results.", "values": {"unscreened_plasma_energy_of_free_electrons_eV": 1.8, "polarisation_of_plasmon_and_onset": "in the direction in which the crystal conducts best", "lowest_plasmon_eV": 0.58, "interband_onset_eV": null, "width_of_clear_window_above_plasmon_eV": 0.0, "reflectance_percent": {"450 nm": 29, "550 nm": 36, "633 nm": 29, "650 nm": 31}, "permittivity_at_633_nm": {"ε1": 3.5, "ε2": 6.8}, "dip_in_reflectance": {"wavelength_nm": 620, "reflectance_percent": 29}, "interband_ε2": {"0.5 eV": 2.2, "0.75 eV": 20, "1 eV": 10, "1.25 eV": 3.6, "1.5 eV": 7.1, "2 eV": 6.7, "3 eV": 4.2, "5 eV": 1.9}, "colour_CIELAB": {"L*": 65, "a*": -12, "b*": 7, "C*": 14}, "sunlight_absorbed_by_an_opaque_piece_percent": 66, "daylight_through_a_10_nm_film_percent": 46, "width_of_hyperbolic_range_eV": null, "absorption_of_a_small_sphere_in_water_um2_per_um3": {"400 to 700 nm": 24, "700 to 1350 nm": 9.2}, "mean_interband_ε2_from_800_to_2500_nm": 9.4}, "structure": {"cell": {"a": 7.833}, "sites": [["K", "8c", 0.25, 0.25, 0.25], ["Fe", "4a", 0, 0, 0], ["Ir", "4b", 0.5, 0.5, 0.5], ["O", "24e", 0.2576, 0, 0]], "relaxed_in": "r²SCAN+U (U = 2.5 eV on Fe)", "starting_structure": "a calculated one from the Open Quantum Materials Database"}, "ground_state": {"method": "r²SCAN+U", "program": "dft", "energy_above_hull_meV_per_atom": 40, "magnetic_order": "antiferromagnetic"}, "notes_on_the_results": {"notes": ["The free electrons' plasma energy is 1.80 eV (2.0 at 41° from a, 2.0 at 36° from b and 1.4 at 55° from a). The plasmon is given for light polarised in the direction in which the crystal conducts best. With the transitions between bands, the lowest plasmon lies at 0.58 eV, where that polarisation's ε₁ rises through zero and ε₂, with the free electrons' part, is 4.7. With such a loss a zero counts only if its width is under a fifth of its energy, and this one's width is 0.11 eV, which depends on the assumed damping.", "Up to 8 eV, the mean ε₂ of the transitions between bands has 5 peaks, of which the lowest in energy and the most prominent are 25 at 0.8 eV, 10 at 1.7 eV, 9.7 at 2.3 eV and 4.2 at 6.8 eV. For light polarised in the direction in which the crystal conducts best, the ε₂ of the transitions between bands is already over 1 at 0.3 eV, the lowest energy that is looked at, so no onset is given. It is over 1 at the plasmon, so no clear window, in which it would stay under 1, opens there.", "At 633 nm, depending on the polarisation, the reflectance runs from 24 to 32%, a contrast of 8 points.", "Between 0.5 and 5 eV, a small sphere of it in water absorbs with its most prominent peak at 4.52 eV, where its cross-section for each volume is 56 μm² per μm³ and ε is 0.40 + 2.9i for the polarisation that absorbs most. The sphere's plasmon needs ε₁ near −3.5 and a small ε₂.", "From 0.38 eV to 0.52 eV the crystal is hyperbolic: ε₁ is negative for one polarisation and positive for another, and in both larger in size than ε₂. The loss matters least at 0.41 eV, where ε is −20 + 8.9i at 45° from a and 9.0 + 3.8i at 55° from a. Its lower end is set by the positive ε₁, and just beyond it ε is 4.7 + 4.8i at 55° from a. Its upper end is set by the negative ε₁, and just beyond it ε is −4.8 + 5.0i at 45° from c.", "The order of its spins splits polarisations that the structure makes alike, so its contrast between polarisations and any hyperbolic range may owe something to that order, and aren't given as values.", "The remaining notes are on the crystal's structure and ground state.", "In its magnetic order, a distortion shifts atoms by up to 0.07 Å, which is averaged out in the structure that is given.", "The crystal comes out as a metal with its U, which suits insulators: a U favours moments, and an order of charges or orbitals that would open a gap can be missed."]}, "run_times": {"this_property": ["r²SCAN+U single point with independent-particle optics (20 atoms, 512 k-points, 186 bands, k·p interpolation between the k-points, spin-polarised): 3.6 min on 16 vCPUs (Intel Xeon)."]}}